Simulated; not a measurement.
{"formula": "CuGaS2", "space_group": "I-42d", "property": "how the gap and the moments change with volume and pressure", "method": {"name": "a calculation under pressure, starting from the crystal as relaxed in optB88-vdW", "program": "VASP 6.6.1", "run_in": "optB88-vdW", "as_run": ["VASP calculated the response to pressure, in optB88-vdW."], "in_general": "The crystal is held at 2% less and more volume, or 1% if its gap is narrow, with its shape and atoms relaxed, in the ground state's own method and magnetic order. The gap is that method's own, and not a hybrid's. No slope counts where the two sides differ widely, as when another band edge or spin state takes over. Our DFT code or VASP gives each cell's forces, stress, moments and levels. Our DFT code relaxes the atoms, and our own scripts do so for VASP, whose stress they correct for its cutoff. They also choose the cells and take differences."}, "values": {"gap's_slope_with_the_logarithm_of_the_volume_in_eV": -4.89, "gap's_slope_with_pressure_in_meV_per_GPa": 63.8, "least_direct_gap's_slope_with_the_logarithm_of_the_volume_in_eV": -4.89, "growth_of_the_moments_for_1%_more_volume_in_%": null, "bulk_modulus_under_hydrostatic_pressure_in_GPa": 77}, "structure": {"cell": {"a": 5.373, "c": 10.626}, "sites": [["Cu", "4a", 0, 0, 0], ["Ga", "4b", 0, 0, 0.5], ["S", "8d", 0.2486, 0.25, 0.125]], "relaxed_in": "optB88-vdW", "starting_structure": "a measured one from the Crystallography Open Database"}, "notes_on_the_results": {"notes": ["VASP calculated the response to pressure, in optB88-vdW.", "Under pressure: with 2% less and more volume (steps of 0.02 in ln V), and the shape and atoms relaxed, the pressure changes by +1.68 and −1.39 GPa, which is a bulk modulus of 76.6 GPa. Each 1% of volume changes a by 0.34% and c by 0.32%.", "The optB88-vdW gap changes by +99 meV when squeezed and by −96 meV when stretched, so dE/d ln V is −4.89 eV and dE/dP is 63.8 meV per GPa.", "The gap stays direct, so the least direct gap has the same slope."]}, "run_times": {"this_calculation": ["The learned potential PET-OMat, finite-difference Hessian to precondition DFT's relaxation, 5 runs (8 atoms): 8 to 11 s each on 4 vCPUs, summing to 46 s.", "VASP, optB88-vdW relaxation in a fixed cell, 5 runs (8 atoms, 245 k-points): from 46 s (1 step) to 58 s (2 steps) on 16 vCPUs, summing to 4.3 min.", "VASP, optB88-vdW single point with band energies, 3 runs (8 atoms, 147 k-points, bands at 40 k-points): 47 to 69 s each on 16 vCPUs (AMD EPYC), summing to 2.9 min.", "Together these used 2.0 vCPU-hours."]}}